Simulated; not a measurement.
{"subject": "Segregation of N to the coincidence interface of Rh(111) with N-terminated wurtzite AlN(000-1)", "series": ["Guests at the coincidence interface of Rh(111) with N-terminated wurtzite AlN(000-1), in which the guest changes", "N at the interfaces of Rh (fcc), in which the other material or the faces that meet changes"], "method": "Plane-wave PAW r²SCAN, at a cutoff of 510 eV, with no spin–orbit coupling, zero-point energy or entropy. The periodic cell has 156 sites and one guest for every 0.75 nm² of the interface, 9.3 Å from its images. Its size is fixed, and its second interface, whose atoms are held, is 15.3 Å away across the Rh. The learned potential PET-MAD proposed forms at the interface from 50 starts. r²SCAN relaxed 7 of those forms, mostly the likeliest to be lowest. The perfect crystal, in a cell of 108 sites, was searched likewise. The starts had the guest both on sites and in holes, and an atom that it replaces goes to the perfect crystal. A guest beside a vacancy wasn't tried, and a large one may lie lower there. Nor was it tried on the sites of the AlN or inside that, where it may lie lower. Relaxations ran to 0.015 eV/Å, looser than the program's default, on 6 k-points with a Gaussian smearing of 0.25 eV. Each energy is a single point on 30 k-points, at a smearing of 0.15 eV, with a search for lower electronic states, extrapolated to no smearing. In those the program solves a few k-points and interpolates to the rest, which isn't its default, and the search's trials take a coarser mesh. The other cells' meshes are about as dense. The other methods are such single points on r²SCAN's lowest structures, scaled to their own volume of Rh: PBEsol (480 eV, lengths × 0.9943) and RPBE (480 eV, lengths × 1.0142). Neighbours are an element's atoms up to 1.25 times as far as its nearest. A segregation energy is a form's energy less that of the guest's lowest form in the perfect crystal, so a negative one means that the interface binds it. Whether the guest would dissolve or precipitate isn't tested.", "known_errors": "In our tests on 6 cases at interfaces, twice the area moved the lowest segregation energy by 0.04 eV on average (8% of the mean size, and at most 0.11 eV), and the change in the work of separation by 0.07 eV on average (8% of the mean size, and at most 0.18 eV). Harder searches on other potentials found a form over 0.05 eV lower, in the bulk or at the interface, in none of 20 random cases, and on the faces in 4 of 20. None of those tests had a compound wire or SiO2. ", "lab_check": "Too few measurements could be compared to pass or fail our segregation energies at interfaces. Against the only one, a loosely measured enthalpy at Al's interface with Al₂O₃, r²SCAN bound the guest too weakly, by 57% of the measured size.", "clean_interface": {"method": "r²SCAN", "surface_cells_of_wire_and_partner": [4, 3], "angle_between_their_shortest_lattice_vectors_deg": 30.0, "wire_strain_percent": 0, "partner_principal_strains_percent": [-0.1, -0.1], "wire_thickness_A": 15.3, "partner_thickness_A": 10.3, "wire_atoms_in_a_full_layer": 12, "wire_atoms_added_at_the_interface": 0, "wires_outer_layers": [{"atoms": 12, "spacing_from_the_partners_first_layer_A": 2.05}], "pairs_across_the_interface": {"Rh-Al": {"shortest_A": 2.76, "within_3.16_A": {"pairs_per_nm2": 12.0, "mean_A": 2.76}}, "Rh-N": {"shortest_A": 2.16, "within_2.56_A": {"pairs_per_nm2": 12.0, "mean_A": 2.16}}}, "work_of_separation_J_m2": 3.17, "work_of_parting_one_layer_within_the_wire_J_m2": 4.23, "found_by": "learned potentials' searches over translations and the number of the wire's atoms, with the lowest forms relaxed in r²SCAN. The orientation and termination were chosen, and the interface was kept sharp."}, "in_the_perfect_crystal": [{"form": "interstitial", "r²SCAN": {"nearest_site_of_the_clean_cell_A": 1.9, "guest_to_neighbours_A": {"Rh": [2.0, 2.0, 2.0, 2.0, 2.0, 2.0]}, "guest_Voronoi_volume_A3": 8.0, "largest_move_of_the_host_A": 0.1, "guest_Bader_charge_e": -0.91}}, {"form": "interstitial", "r²SCAN": {"nearest_site_of_the_clean_cell_A": 1.64, "guest_to_neighbours_A": {"Rh": [1.86, 1.86, 1.86, 1.86]}, "guest_Voronoi_volume_A3": 9.7, "largest_move_of_the_host_A": 0.22, "guest_Bader_charge_e": -0.8, "above_the_lowest_eV": 0.11}}], "at_the_interface": [{"form": "in place of Rh, 1.4 Å from the plane (the roomiest site)", "such_places_per_nm2": 4.0, "r²SCAN": {"site_without_the_guest": {"neighbours": "9 Rh at a mean 2.66 Å, 3 N at a mean 2.79 Å and 3 Al at a mean 3.21 Å", "Voronoi_volume_A3": 13.8}, "guest_off_that_site_A": 1.22, "guest_to_neighbours_A": {"Rh": [1.9, 1.94, 1.94, 1.99]}, "guest_Voronoi_volume_A3": 11.4, "largest_move_of_the_host_A": 0.42, "guest_Bader_charge_e": -0.77, "segregation_energy_eV": -0.63}}, {"form": "interstitial, 1.6 Å from the plane", "such_places_per_nm2": 11.99, "r²SCAN": {"nearest_site_of_the_clean_cell_A": 1.52, "guest_to_neighbours_A": {"Rh": [1.86, 1.87, 1.87, 1.88]}, "guest_Voronoi_volume_A3": 9.6, "largest_move_of_the_host_A": 0.39, "guest_Bader_charge_e": -0.79, "segregation_energy_eV": -0.39}}, {"form": "interstitial, on the plane", "such_places_per_nm2": 11.99, "r²SCAN": {"nearest_site_of_the_clean_cell_A": 1.24, "guest_to_neighbours_A": {"N": [1.38], "Rh": [1.88, 1.92, 2.02]}, "guest_Voronoi_volume_A3": 8.5, "largest_move_of_the_host_A": 0.43, "guest_Bader_charge_e": -0.6, "segregation_energy_eV": -0.35}}, {"form": "interstitial, on the plane", "such_places_per_nm2": 11.99, "r²SCAN": {"nearest_site_of_the_clean_cell_A": 1.23, "guest_to_neighbours_A": {"N": [1.38], "Rh": [1.88, 1.93, 2.02]}, "guest_Voronoi_volume_A3": 8.5, "largest_move_of_the_host_A": 0.4, "guest_Bader_charge_e": -0.61, "segregation_energy_eV": -0.35}}, {"form": "interstitial, 2.0 Å from the plane", "such_places_per_nm2": 4.0, "r²SCAN": {"nearest_site_of_the_clean_cell_A": 1.87, "guest_to_neighbours_A": {"Rh": [1.99, 1.99, 1.99, 2.03, 2.03, 2.03]}, "guest_Voronoi_volume_A3": 8.1, "largest_move_of_the_host_A": 0.13, "guest_Bader_charge_e": -0.9, "segregation_energy_eV": -0.23}}, {"form": "interstitial, 2.0 Å from the plane", "such_places_per_nm2": 11.99, "r²SCAN": {"nearest_site_of_the_clean_cell_A": 1.73, "guest_to_neighbours_A": {"Rh": [1.95, 1.98, 1.99, 2.0, 2.06, 2.07]}, "guest_Voronoi_volume_A3": 8.1, "largest_move_of_the_host_A": 0.26, "guest_Bader_charge_e": -0.9, "segregation_energy_eV": -0.17}}, {"form": "in place of Rh, 2.0 Å from the plane (the tightest site)", "such_places_per_nm2": 11.99, "r²SCAN": {"site_without_the_guest": {"neighbours": "1 N at a mean 2.16 Å, 9 Rh at a mean 2.69 Å and 3 Al at a mean 3.21 Å", "Voronoi_volume_A3": 13.4}, "guest_off_that_site_A": 1.03, "guest_to_neighbours_A": {"Rh": [1.92, 1.93, 1.94, 2.07]}, "guest_Voronoi_volume_A3": 11.5, "largest_move_of_the_host_A": 0.95, "guest_Bader_charge_e": -0.78, "segregation_energy_eV": 0.03}}], "lowest_form": {"segregation_energy_eV": {"r²SCAN": -0.63, "PBEsol": -0.29, "RPBE": -0.6}, "agreement": "The methods agree on the sign. In r²SCAN, PBEsol and RPBE the interface binds the guest. They span 0.34 eV, or 54% of the largest."}, "cohesion": {"method": "The cell is parted between its two materials by 13 Å of vacuum, with a dipole correction, and relaxed. The change in the work of separation is the guest's energy on the faces less that in its lowest form at the interface (Rice and Wang's measure), so a positive one strengthens it and a negative one embrittles it. This is ideal brittle parting, with no plasticity, and it matters only as far as the guest gathers there. r²SCAN relaxed 3 of the potential's forms on the faces. The two materials stay joined at the cell's second interface.", "lab_check": "This sort missed its lab check, of the sign of a guest's effect on adhesion. With the guest in the lowest form that counted on either face, r²SCAN (in some cases r²SCAN+rVV10) had the right sign in 12 of 13 cases where it lowers a measured adhesion, and in 6 of 11 where it raises one (3 of 11 before we found values on oxides' faces unsound, and stopped counting them). With the guest kept on the wire's face those were 9 of 13 and 9 of 11. Most of the measurements are loose, and a bare face can be far more reactive than a real one.", "doubts": ["Some of these results are doubtful; see the notes after them."], "with_the_guest_on_the_face_of_the_wire": {"form": "added, 1.1 Å beyond the outermost plane of the face of Rh", "r²SCAN": {"guest_to_neighbours_A": {"Rh": [1.88, 1.89, 1.89]}, "largest_move_of_the_host_A": 0.11, "guest_Bader_charge_e": -0.72, "change_in_work_function_eV": 0.13, "segregation_energy_eV": -2.22}, "change_in_work_of_separation_eV_per_guest": {"r²SCAN": -1.59, "PBEsol": -1.93, "RPBE": -1.56}, "at_this_coverage": {"r²SCAN": {"J_m2": -0.34, "percent_of_the_clean_work": -10.7}}, "agreement": "The methods agree on the sign. In r²SCAN, PBEsol and RPBE it lowers the work of separation of the interface. They span 0.37 eV, or 19% of the largest."}, "with_the_guest_on_the_face_of_the_other_material": {"form": "added, 2.2 Å beyond the outermost plane of the face of AlN", "r²SCAN": {"guest_to_neighbours_A": {"N": [1.09]}, "largest_move_of_the_host_A": 1.31, "guest_Bader_charge_e": 0.15, "change_in_work_function_eV": 0.57, "segregation_energy_eV": -1.62}, "change_in_work_of_separation_eV_per_guest": {"r²SCAN": -0.99, "PBEsol": -1.98, "RPBE": -2.0}, "at_this_coverage": {"r²SCAN": {"J_m2": -0.21, "percent_of_the_clean_work": -6.7}}, "agreement": "The methods agree on the sign. In r²SCAN, PBEsol and RPBE it lowers the work of this parting, which isn't the easiest. They span 1.01 eV, or 50% of the largest."}, "notes_on_the_results": {"doubts": ["In r²SCAN, PBEsol and RPBE, on the faces, the cell without the guest is magnetic, and the guest can change its moments."]}}, "structure": {"about": "The lowest form at the interface, relaxed in r²SCAN, in Å, from the guest outwards. The interface is normal to z.", "cell": [[8.062, 4.655, 0.0], [-8.062, 4.655, 0.0], [0.0, 0.0, 25.619]], "atoms": "N 0.00 0.00 0.00; Rh -1.83 -0.12 0.50; Rh 0.09 1.88 0.44; Rh -0.14 0.57 -1.85; Rh 0.08 -1.95 0.38; Rh 1.23 -1.71 -1.89; N 0.28 1.48 2.49; Rh -1.51 -1.71 -1.81; N 0.28 -1.65 2.45; Al -0.59 -0.09 3.00; Rh 2.52 0.66 -1.84; N -2.39 -0.10 2.49; Rh 2.60 2.30 0.36; Rh -2.91 0.69 -1.82; Rh 3.58 -0.14 0.36; Rh 2.60 -2.55 0.36; Rh 1.19 2.97 -1.80; Rh -2.82 2.35 0.36; Rh -1.48 2.95 -1.82; Rh -2.79 -2.59 0.37; N 2.99 -0.10 2.39; Al 2.08 1.44 2.95; Al 2.07 -1.63 2.93; Rh -0.17 -0.91 -4.04; Al -0.62 3.01 2.94; Rh -4.33 -0.13 0.26; Al -0.61 -3.20 2.93; Rh -0.18 -3.98 -1.84; Rh 1.18 1.42 -4.02; Rh -1.51 1.42 -4.01; N -2.42 2.99 2.38; Rh 3.85 -1.66 -1.81; N -2.41 -3.18 2.39; Al -3.31 1.46 2.95; Al -3.31 -1.66 2.95; Rh -4.15 -1.69 -1.82; Rh 2.53 -0.90 -4.05; N -0.60 -0.10 4.89; Rh -2.85 -0.90 -4.02; Rh 1.18 -3.23 -4.03; Rh -1.50 -3.23 -4.02; N 2.08 1.45 4.86; Rh -0.17 3.74 -4.01; N 2.08 -1.64 4.85; Rh 5.18 0.62 -1.82; Al 4.77 -0.09 2.93; Al 0.29 1.46 5.43; Al 0.29 -1.66 5.44; N -0.62 3.02 4.86; Rh 3.87 1.43 -4.01; N -5.11 1.47 2.39; N -0.62 -3.21 4.85; N -5.10 -1.67 2.39; Rh -5.58 0.61 -1.85; Al -2.41 -0.10 5.44; Rh -4.20 1.43 -4.03; N -3.31 1.45 4.86; N -3.31 -1.65 4.86; Al 2.98 -0.10 5.44; Rh 1.18 -0.12 -6.22; Rh -1.51 -0.12 -6.22; Rh 6.54 -0.13 0.27; Rh -0.17 2.21 -6.21; Rh 5.21 -0.91 -4.01; Al -2.41 3.01 5.44; Al -5.99 -0.10 2.93; Rh -0.17 -2.45 -6.22; Al -2.40 -3.20 5.44; N 4.77 -0.10 4.84; Rh -5.54 -0.91 -4.03; Rh 2.52 2.21 -6.22; Rh -7.08 -0.09 0.36; Rh 2.52 -2.45 -6.22; Rh -2.86 2.21 -6.22; Rh -2.86 -2.45 -6.20; Rh 3.87 -0.12 -6.22; N 0.29 1.45 7.34; Rh -4.20 -0.12 -6.22; N 0.29 -1.66 7.34; Al -5.10 1.46 5.43; Al -5.09 -1.65 5.44; N -5.98 -0.10 4.84; N -2.41 -0.10 7.34; N 2.97 -0.10 7.34; Al -0.61 -0.10 7.92; N -7.77 -0.09 2.38; N -2.40 3.00 7.34; Al 2.08 1.45 7.92; Al 2.08 -1.66 7.92; N -2.40 -3.21 7.34; Rh -0.17 0.65 -8.41; Al -0.61 3.00 7.92; Al -0.61 -3.20 7.92; Rh 1.18 -1.67 -8.41; Al -3.30 1.45 7.92; Rh -1.51 -1.67 -8.42; Al -3.30 -1.66 7.92; Rh 2.52 0.67 -8.41; Rh -2.86 0.66 -8.41; Rh 1.18 2.99 -8.41; Rh 6.55 -0.12 -6.21; N -5.09 1.45 7.34; Rh -1.50 2.99 -8.41; N -5.09 -1.65 7.34; Al 4.76 -0.10 7.92; Rh -6.89 -0.12 -6.20; Rh -0.17 -3.99 -8.41; Rh 3.87 -1.67 -8.42; Al -7.78 -0.10 5.43; Rh -4.19 -1.67 -8.41; N -0.62 -0.11 9.83; Rh 5.21 0.66 -8.41; Al -5.99 -0.10 7.92; Rh -5.54 0.65 -8.41; N 2.08 1.45 9.83; N 2.08 -1.66 9.83; N -0.61 2.99 9.83; N -0.61 -3.20 9.83; N -3.29 1.45 9.83; N -3.29 -1.66 9.83; Al 0.30 1.43 10.46; Al 0.30 -1.64 10.46; Rh -0.15 -0.90 -10.60; N -7.78 -0.10 7.34; Al -2.42 -0.11 10.46; Rh 1.16 1.43 -10.60; Rh -1.51 1.44 -10.59; Al 2.95 -0.11 10.46; N 4.76 -0.11 9.83; Rh 2.53 -0.87 -10.60; Rh -2.84 -0.87 -10.59; Rh 1.18 -3.22 -10.58; Al -2.39 3.02 10.46; Rh -1.53 -3.22 -10.60; Al -2.39 -3.23 10.46; Rh -0.16 3.78 -10.60; Rh 3.87 1.44 -10.58; Rh -4.22 1.44 -10.60; N -5.99 -0.11 9.83; Al -5.08 1.43 10.46; Al -5.08 -1.64 10.46; Rh 5.22 -0.90 -10.60; Rh -5.53 -0.91 -10.60; Rh 1.18 -0.11 12.80; Rh -1.50 -0.10 -12.77; Rh -0.17 2.22 -12.77; Rh -0.16 -2.44 -12.77; Al -7.80 -0.11 10.46; Rh 2.53 2.22 -12.77; Rh 2.52 -2.43 -12.77; Rh -2.85 2.22 -12.77; Rh -2.85 -2.43 -12.77; Rh 3.87 -0.10 -12.77; Rh -4.19 -0.11 12.80; Rh 6.56 -0.11 12.80; Rh -6.88 -0.10 -12.77"}, "run_times": ["relaxations with the learned potential PET-MAD, which propose the guest's sites, 3 runs (108 to 156 atoms): 52 to 239 s each on 16 vCPUs (AMD EPYC, Intel Xeon).", "r²SCAN relaxation, 14 runs (108 to 157 atoms): 135 to 683 s each on 8 vCPUs (AMD EPYC).", "r²SCAN single point, with a search for lower electronic states, in the DFT code, 6 runs (108 to 157 atoms): 35 to 165 s each on one H200.", "PBEsol stresses of the perfect crystal, for its lattice, in the DFT code (1 atoms): 6 s on 16 vCPUs (AMD EPYC).", "PBEsol single point, with a search for lower electronic states, in the DFT code, 2 runs (108 to 109 atoms): 24 to 25 s each on one H100.", "RPBE stresses of the perfect crystal, for its lattice, in the DFT code (1 atoms): 5 s on 16 vCPUs (AMD EPYC).", "RPBE single point, with a search for lower electronic states, in the DFT code, 7 runs (108 to 157 atoms): 23 to 125 s each on one H200.", "r²SCAN single point, with a search for lower electronic states, in the DFT code, 8 runs (156 to 157 atoms): 630 to 1,309 s each on 16 vCPUs (AMD EPYC, Intel Xeon).", "PBEsol single point, with a search for lower electronic states, in the DFT code, 5 runs (156 to 157 atoms): 25 to 100 s each on one H200.", "r²SCAN relaxation, 4 runs (156 to 157 atoms): 33 to 41 s each on one H200.", "r²SCAN relaxation, in which at least one calculation stopped for want of memory: 3,307 s on 16 vCPUs (Intel Xeon).", "r²SCAN relaxation (157 atoms): 820 s on 32 vCPUs (AMD EPYC).", "r²SCAN relaxation (156 atoms): 2,549 s on 16 vCPUs (AMD EPYC).", "r²SCAN single point, with a search for lower electronic states, in the DFT code (157 atoms): 3,182 s on 32 vCPUs (Intel Xeon).", "PBEsol single point, with a search for lower electronic states, in the DFT code (157 atoms): 996 s on 32 vCPUs (Intel Xeon).", "RPBE single point, with a search for lower electronic states, in the DFT code (157 atoms): 1,279 s on 32 vCPUs (AMD EPYC 9755)."]}